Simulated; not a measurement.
{"formula": "Na2BiIO6", "space_group": "P2_1/c", "property": "band gap", "method": {"name": "HSE06, without phonons or spin–orbit coupling, but for the values that name the coupling", "program": "dft", "known_error": "In our tests on 56 compounds of Tl, Pb or Bi, HSE06 without spin–orbit coupling missed the measured gap by 0.5 eV on average, and was usually too wide."}, "notes": ["The change that spin–orbit coupling makes to the gap is from HSE06 made self-consistent with it.", "In our tests on 16 gaps under 4 eV, HSE06 with the coupling was 0.2 eV narrower than measured on average, and it can be 1 eV narrower in an ionic crystal.", "Coordinates of k are in the reciprocal axes of the conventional cell."], "values": {"band_gap_eV": 2.83, "gap_type": "indirect", "valence_top_at": "zone-boundary point k = (0.5, 0.5, −0.5)", "conduction_bottom_at": "zone-boundary point k = (0.5, 0, −1)", "least_direct_gap_eV": 3.48, "least_direct_gap_at": "zone-boundary point k = (0.5, 0, −1)", "band_gap_with_spin_orbit_eV": 2.53, "least_direct_gap_with_spin_orbit_eV": 3.19}, "structure": {"cell": {"a": 5.617, "b": 5.78, "c": 9.814, "beta": 124.91}, "sites": [["Na", "4e", 0.2575, 0.0465, 0.7461], ["Bi", "2a", 0, 0, 0], ["I", "2d", 0.5, 0, 0.5], ["O", "4e", 0.1725, 0.0479, 0.2798], ["O", "4e", 0.2734, 0.6745, 0.0487], ["O", "4e", 0.4014, 0.2291, 0.0653]], "relaxed_in": "r²SCAN", "starting_structure": "a calculated one from the Alexandria database"}, "ground_state": {"method": "r²SCAN", "program": "dft", "energy_above_hull_meV_per_atom": 0, "band_gap_eV": 2.12, "band_gap_with_spin_orbit_eV": 1.87, "magnetic_order": "none"}, "run_times": {"this_property": ["HSE06 single point with band energies, 2 runs (20 atoms): 22 s (18 k-points, bands at 2 k-points) and 34 s (36 k-points, bands at 7 k-points) on 16 vCPUs.", "HSE06+SOC single point with band energies (20 atoms, 18 k-points, bands at 2 k-points): 1.8 min on 32 vCPUs (Intel Xeon).", "Together these used 71 vCPU-minutes."]}}